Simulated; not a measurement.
{"formula": "Ni(HSeO3)2·4H2O", "space_group": "C2/c", "property": "band gap", "method": {"name": "HSE06, without phonons or spin–orbit coupling", "program": "dft", "known_error": "In our tests on 44 magnetic insulators of 3d metals, HSE06 missed the measured gap, mostly an edge of absorption, by 0.7 eV on average, and was usually too wide."}, "notes": ["HSE06's band edges were sought on its k-mesh, at points where the ground state's bands lie at or near their edges, and where its own levels pointed to a narrower gap. So a place that symmetry doesn't fix is usually taken from those bands, and is only rough.", "Excitations within a partly filled d shell can absorb light far below this gap.", "Coordinates of k are in the reciprocal axes of the conventional cell.", "The remaining notes are on the crystal's structure and ground state.", "r²SCAN+U+rVV10 can choose the wrong magnetic order, or give one to a crystal that really has none."], "values": {"band_gap_eV": 5.8, "gap_type": "indirect", "valence_top_at": "zone-boundary point k = (1, 0, 0)", "conduction_bottom_at": "near k = (0, 0.37, 0)", "least_direct_gap_eV": 5.85, "least_direct_gap_at": "near k = (0, 0.48, 0)", "sizes_of_the_largest_moments_within_atomic_spheres_μB": {"Ni": 1.74}}, "structure": {"cell": {"a": 14.438, "b": 7.378, "c": 10.878, "beta": 126.67}, "sites": [["Ni", "4e", 0, 0.0315, 0.25], ["H", "8f", 0.0598, 0.3802, 0.3343], ["H", "8f", 0.0619, 0.3178, 0.8333], ["H", "8f", 0.175, 0.4315, 0.0659], ["H", "8f", 0.1812, 0.2293, 0.23], ["H", "8f", 0.2315, 0.4871, 0.9845], ["Se", "8f", 0.1346, 0.1327, 0.6087], ["O", "4e", 0, 0.3033, 0.25], ["O", "4e", 0, 0.7587, 0.25], ["O", "8f", 0.1102, 0.0421, 0.1855], ["O", "8f", 0.1408, 0.0302, 0.4762], ["O", "8f", 0.1565, 0.4689, 0.9671], ["O", "8f", 0.2138, 0.3548, 0.2433]], "relaxed_in": "r²SCAN+U+rVV10 (U = 2.4 eV on Ni)", "starting_structure": "a calculated one from the Materials Project"}, "ground_state": {"method": "r²SCAN+U+rVV10", "program": "dft", "energy_above_hull_meV_per_atom": 2, "band_gap_eV": 4.64, "magnetic_order": "antiferromagnetic"}, "run_times": {"this_property": ["HSE06 single point with band energies (46 atoms, 16 k-points, bands at 5 k-points, spin-polarised): 3.4 min on 16 vCPUs (AMD EPYC)."]}}